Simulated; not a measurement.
{"formula": "ZnGa2TeS3", "space_group": "P1", "property": "Pockels effect", "method": {"name": "r²SCAN perturbation theory for χ⁽²⁾, the Raman tensors, the Born charges and the vibrations at Γ, in a clamped cell at 0 K and at low optical frequency", "program": "The DFT code, with our own scripts for combining those by Veithen, Gonze and Ghosez's formula", "known_error": "In our tests on ten bulk crystals with gaps over 1.5 eV in r²SCAN, a main entry was typically 16% from the measured one and 0.6 to 1.3 times it, but three or four times off against films of AlN and GaN, and other entries were rougher."}, "notes": ["r is in Voigt's notation, with x along a and y in the plane of a and b. Symmetry gives the entries that aren't listed, and all change sign in the inverted crystal.", "Each largest value is over all polarisations of the light and directions of the field. The field's sense, which isn't given, is the one that makes r positive, and its parts' signs follow that.", "A field E changes the refractive index n by −n³rE/2.", "The electrons' and the ions' parts are given for the six largest entries only.", "The values leave out spin–orbit coupling.", "The remaining notes are on the crystal's structure and ground state.", "The gap in r²SCAN is typically 20 to 30% too narrow, by our tests."], "structure": {"cell": {"a": 5.481, "b": 5.557, "c": 6.489, "alpha": 112.6, "beta": 112.85, "gamma": 92.03}, "sites": [["Zn", "1a", 0, 0, 0], ["Ga", "1a", 0.5234, 0.4839, 0.0059], ["Ga", "1a", 0.7853, 0.2654, 0.5238], ["Te", "1a", 0.3832, 0.8587, 0.2974], ["S", "1a", 0.1449, 0.1357, 0.7565], ["S", "1a", 0.6459, 0.6112, 0.7554], ["S", "1a", 0.8855, 0.3678, 0.2513]], "relaxed_in": "r²SCAN", "starting_structure": "a calculated one from the Open Quantum Materials Database"}, "values": {"largest_r_pm_per_V": 5.4, "largest_n3r_pm_per_V": 85.3, "largest_n3r_over_the_permittivity_along_the_field_pm_per_V": 8.7, "of_the_largest_r": {"light_polarised": "at θ = 58° from z and φ = 43° from x", "field": "at θ = 51° from z and φ = 44° from x", "electrons_part_pm_per_V": 4.4, "ions_part_pm_per_V": 1.01, "clamped_permittivity_along_the_field": 9.86, "vibrations_that_give_most": [{"frequency_cm-1": 152, "part_pm_per_V": 1.57, "kinetic_energy": "42% on Ga, 40% on S and 11% on Te"}, {"frequency_cm-1": 194, "part_pm_per_V": -0.83, "kinetic_energy": "50% on S, 30% on Ga and 19% on Te"}]}, "r_pm_per_V": {"r63": 3.36, "r41": 3.35, "r52": 3.29, "r11": 1.82, "r53": 1.4, "r31": 1.07, "r22": 0.78, "r23": 0.66, "r51": -0.64, "r61": 0.46, "r62": 0.36, "r12": 0.36, "r42": 0.29, "r32": -0.27, "r13": -0.26, "r21": 0.16, "r43": -0.15, "r33": 0.14}, "electrons_parts_pm_per_V": {"r63": 2.92, "r41": 2.85, "r52": 2.87, "r11": 1.12, "r53": 0.93, "r31": 0.88}, "ions_parts_pm_per_V": {"r63": 0.44, "r41": 0.5, "r52": 0.43, "r11": 0.7, "r53": 0.47, "r31": 0.19}, "refractive_indices_for_light_polarised": {"at θ = 90° from z and φ = −137° from x": 2.496, "at θ = 58° from z and φ = −46° from x": 2.513, "at θ = 32° from z and φ = 133° from x": 2.55}}, "ground_state": {"method": "r²SCAN", "program": "dft", "energy_above_hull_meV_per_atom": 31, "magnetic_order": "none"}, "notes_on_the_results": {"notes": ["The electrons' response keeps r²SCAN's own gap, which is about 2.1 eV on its k-mesh, though a mesh can miss the band edges. The cell is clamped, as above its acoustic resonances, so the part that a piezoelectric strain adds is left out.", "The product n³r is largest for about the same light and field as r.", "The ratio of n³r to the clamped permittivity along the field is largest for about the same light and field as r."]}, "run_times": {"this_property": ["r²SCAN DFPT Raman tensors and χ⁽²⁾ with their ground state (7 atoms, 80 k-points, 448-point k-mesh for the density and further k-points of its own for the field's response): 3.8 min on 16 vCPUs (AMD EPYC).", "r²SCAN DFPT Γ-point phonons, permittivity and Born charges with their ground state (7 atoms, 100 k-points, further k-points of its own for the field's response): 55 s on 16 vCPUs (AMD EPYC).", "Together these used 75 vCPU-minutes."]}}